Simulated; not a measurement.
{"formula": "Y5Ir2Te2", "space_group": "Cmce", "property": "Bader charges", "method": {"name": "r²SCAN+rVV10, with Bader's analysis of the density", "program": "our DFT code", "known_error": "In our tests on over 100 crystals, our DFT code's and VASP's mean charges of an element differed by 0.01 e in the median, and by about 0.3 e at most, in perchlorates, where our DFT code's match a calculation with all the electrons."}, "notes": ["Sites are numbered by element in the order of the structure's list, and are given only where an element's atoms differ by 0.05 e or more.", "A Bader charge is not an oxidation state: in a salt it's usually smaller, and in an alloy it also counts how the atoms share the space.", "Our own script averages the atoms' charges, and gives any maximum of the density on a bond between two like atoms of a non-metal or metalloid to those atoms.", "Electrons between the atoms, as in an electride, count as an atom's unless the density has a maximum there.", "The values leave out spin–orbit coupling."], "caution": "The crystal's structure or ground state is in some doubt; see the notes after the results.", "structure": {"cell": {"a": 15.602, "b": 7.735, "c": 7.708}, "sites": [["Y", "4a", 0, 0, 0], ["Y", "16g", 0.1175, 0.1603, 0.3412], ["Ir", "8f", 0, 0.139, 0.6379], ["Te", "8d", 0.2092, 0, 0]], "relaxed_in": "r²SCAN+rVV10", "starting_structure": "a calculated one from the Alexandria database"}, "values": {"mean_charges_e": {"Y": 1.63, "Ir": -2.59, "Te": -1.48}, "charges_of_unlike_sites_e": {"Y1": 1.53, "Y2": 1.65}, "mean_basin_volumes_Å3": {"Y": 16.4, "Ir": 33.5, "Te": 41.6}}, "ground_state": {"method": "r²SCAN+rVV10", "program": "our DFT code", "energy_above_hull_meV_per_atom": 12, "magnetic_order": "ferromagnetic", "kind_of_order_is_decided_in_this_method": false}, "notes_on_the_results": {"notes": ["The remaining notes are on the crystal's structure and ground state.", "The magnetic order is undecided, since a rougher run with opposed spins, which are slight within the atomic spheres, ended near or below parallel spins and wasn't followed up. DFT often gives a metal weak moments that the real one lacks, so this one's may not be real.", "Spin–orbit coupling takes the ground state's density of states at the Fermi level from 0.46 to 0.64 per eV per atom. So large a change may come from a sharp peak, and is then unreliable."]}, "run_times": {"this_property": ["Our DFT code, r²SCAN+rVV10 single point with Bader charges (18 atoms, 200 k-points, spin-polarised): 56 s on 16 vCPUs (AMD EPYC)."]}}